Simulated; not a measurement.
{"formula": "AuSbS2", "space_group": "P-1", "property": "band gap", "method": {"name": "HSE06, without phonons or spin–orbit coupling, but for the values that name the coupling", "program": "dft", "known_error": "In our tests on 150 semiconductors to which it gave 1 to 4 eV, HSE06 missed the measured gap by 0.3 eV on average, and was up to about 1 eV too narrow in ionic ones."}, "notes": ["HSE06's band edges were sought on its k-mesh, at points where the ground state's bands lie at or near their edges, and where its own levels pointed to a narrower gap. So a place that symmetry doesn't fix is usually taken from those bands, and is only rough.", "The change that spin–orbit coupling makes to the gap is from HSE06 made self-consistent with it.", "In our tests on 16 gaps under 4 eV, HSE06 with the coupling was 0.2 eV narrower than measured on average, and it can be 1 eV narrower in an ionic crystal.", "Coordinates of k are in the reciprocal axes of the conventional cell."], "caution": "The crystal's structure or ground state is in some doubt; see the notes after the results.", "structure": {"cell": {"a": 5.561, "b": 6.46, "c": 6.531, "alpha": 117.8, "beta": 84.66, "gamma": 100.7}, "sites": [["Au", "2i", 0.0389, 0.472, 0.2285], ["Sb", "2i", 0.3577, 0.1092, 0.3129], ["S", "2i", 0.2295, 0.8757, 0.8613], ["S", "2i", 0.4037, 0.7206, 0.2735]], "relaxed_in": "r²SCAN+rVV10", "starting_structure": "a calculated one from the Alexandria database"}, "values": {"band_gap_eV": 1.76, "gap_type": "indirect", "valence_top_at": "near k = (−0.18, 0.15, 0.09)", "conduction_bottom_at": "zone-boundary point k = (0.5, −0.5, 0.5)", "least_direct_gap_eV": 1.89, "least_direct_gap_at": "zone-boundary point k = (0.5, −0.5, 0)", "band_gap_with_spin_orbit_eV": 1.7, "least_direct_gap_with_spin_orbit_eV": 1.85}, "ground_state": {"method": "r²SCAN+rVV10", "program": "dft", "energy_above_hull_meV_per_atom": 86, "band_gap_eV": 1.28, "band_gap_with_spin_orbit_eV": 1.21, "magnetic_order": "none"}, "notes_on_the_results": {"notes": ["The remaining notes are on the crystal's structure and ground state.", "The crystal's relaxation moved far from the starting structure.", "Another structure of this formula, one built by analogy in space group C2/c, lies 39 meV per atom below the crystal."]}, "run_times": {"this_property": ["HSE06 single point with band energies, 2 runs (8 atoms): 11 s (3×3×3 k-mesh, bands at 3 k-points) and 23 s (80 k-points, bands at 5 k-points) on 16 vCPUs (AMD EPYC).", "HSE06+SOC single point with band energies (8 atoms, 3×3×3 k-mesh, bands at 3 k-points): 74 s on 16 vCPUs (AMD EPYC).", "Together these used 29 vCPU-minutes."]}}